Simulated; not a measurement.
{"formula": "ZnBeSe2", "space_group": "Pmc2_1", "property": "infrared spectrum", "method": {"name": "r²SCAN, from the harmonic vibrations at Γ and the Born charges", "program": "dft", "known_error": "In our tests of r²SCAN on 200 measured infrared and Raman lines of 41 crystals, half of the frequencies were within 1.6% and nine in ten within 7%, soft ones worst, but no intensity was compared with a measurement."}, "notes": ["By symmetry, the optical modes are 4A2, seen in Raman spectra alone; and 7A1 + 3B1 + 7B2, seen in both Raman and infrared spectra.", "Only a few kinds of bond are examined in naming a mode's motion, so it may also stretch others.", "The lines are at their harmonic, transverse frequencies. Stability away from Γ wasn't calculated. Intensities are areas, averaged over directions and for a mole of the formula as it's written. A relative one has the largest as 100, and is null where symmetry forbids the line. Brackets give the direction of the field that is absorbed. Only the main shares of the kinetic energy are given.", "The remaining notes are on the crystal's structure and ground state.", "The gap in r²SCAN is typically 20 to 30% too narrow, by our tests."], "values": {"infrared_active_lines": 17, "strongest_line_cm-1": 416, "its_intensity_km_per_mol": 401, "total_intensity_km_per_mol": 1356, "highest_polar_longitudinal_frequency_cm-1": 547, "lines": [{"frequency_cm-1": 64, "symmetry": "A2", "relative_intensity": null, "raman_active": true, "kinetic_energy": "Zn 54%, Se 46%"}, {"frequency_cm-1": 72, "symmetry": "A1 (∥ c)", "relative_intensity": 0, "raman_active": true, "kinetic_energy": "Se 58%, Zn 40%"}, {"frequency_cm-1": 88, "symmetry": "A2", "relative_intensity": null, "raman_active": true, "kinetic_energy": "Se 92%"}, {"frequency_cm-1": 101, "symmetry": "B2 (∥ b)", "relative_intensity": 0, "raman_active": true, "kinetic_energy": "Se 53%, Zn 45%"}, {"frequency_cm-1": 103, "symmetry": "B1 (∥ a)", "relative_intensity": 2, "raman_active": true, "kinetic_energy": "Se 65%, Zn 29%"}, {"frequency_cm-1": 134, "symmetry": "A1 (∥ c)", "relative_intensity": 4, "raman_active": true, "kinetic_energy": "Se 61%, Zn 33%"}, {"frequency_cm-1": 170, "symmetry": "B2 (∥ b)", "relative_intensity": 5, "raman_active": true, "kinetic_energy": "Se 70%, Zn 29%"}, {"frequency_cm-1": 195, "symmetry": "A1 (∥ c)", "relative_intensity": 2, "raman_active": true, "kinetic_energy": "Se 93%"}, {"frequency_cm-1": 207, "symmetry": "B2 (∥ b)", "relative_intensity": 0, "raman_active": true, "kinetic_energy": "Se 92%"}, {"frequency_cm-1": 211, "symmetry": "A1 (∥ c)", "relative_intensity": 3, "raman_active": true, "kinetic_energy": "Zn 60%, Se 39%"}, {"frequency_cm-1": 215, "symmetry": "A2", "relative_intensity": null, "raman_active": true, "kinetic_energy": "Se 54%, Zn 46%"}, {"frequency_cm-1": 215, "symmetry": "B1 (∥ a)", "relative_intensity": 13, "raman_active": true, "kinetic_energy": "Se 57%, Zn 43%"}, {"frequency_cm-1": 219, "symmetry": "B2 (∥ b)", "relative_intensity": 21, "raman_active": true, "kinetic_energy": "Zn 54%, Se 46%"}, {"frequency_cm-1": 227, "symmetry": "A1 (∥ c)", "relative_intensity": 15, "raman_active": true, "kinetic_energy": "Se 68%, Zn 32%"}, {"frequency_cm-1": 228, "symmetry": "B2 (∥ b)", "relative_intensity": 0, "raman_active": true, "kinetic_energy": "Se 64%, Zn 36%"}, {"frequency_cm-1": 416, "symmetry": "B1 (∥ a)", "relative_intensity": 100, "raman_active": true, "kinetic_energy": "Be 90%", "motion": "stretches Be–Se"}, {"frequency_cm-1": 423, "symmetry": "A2", "relative_intensity": null, "raman_active": true, "kinetic_energy": "Be 92%", "motion": "stretches Be–Se"}, {"frequency_cm-1": 455, "symmetry": "A1 (∥ c)", "relative_intensity": 59, "raman_active": true, "kinetic_energy": "Be 92%", "motion": "stretches Be–Se"}, {"frequency_cm-1": 485, "symmetry": "A1 (∥ c)", "relative_intensity": 38, "raman_active": true, "kinetic_energy": "Be 96%", "motion": "stretches Be–Se"}, {"frequency_cm-1": 488, "symmetry": "B2 (∥ b)", "relative_intensity": 15, "raman_active": true, "kinetic_energy": "Be 96%", "motion": "stretches Be–Se"}, {"frequency_cm-1": 518, "symmetry": "B2 (∥ b)", "relative_intensity": 61, "raman_active": true, "kinetic_energy": "Be 96%", "motion": "stretches Be–Se"}]}, "structure": {"cell": {"a": 3.802, "b": 6.64, "c": 6.288}, "sites": [["Zn", "2a", 0, 0.171, 0], ["Be", "2b", 0.5, 0.3395, 0.4964], ["Se", "2a", 0, 0.1822, 0.3883], ["Se", "2b", 0.5, 0.3525, 0.8543]], "relaxed_in": "r²SCAN", "starting_structure": "a calculated one from the Alexandria database"}, "ground_state": {"method": "r²SCAN", "program": "dft", "energy_above_hull_meV_per_atom": 23, "magnetic_order": "none"}, "notes_on_the_results": {"notes": ["The Born charges, as means over directions and each element's atoms, are 1.96 for Zn, 1.70 for Be and −1.83 for Se."]}, "run_times": {"this_property": ["r²SCAN DFPT Γ-point phonons, permittivity and Born charges with their ground state (8 atoms, 90 k-points, further k-points of its own for the field's response): 38 s on 16 vCPUs (Intel Xeon)."]}}